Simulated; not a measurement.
{"formula": "BaZn(BO3)F", "space_group": "P-6", "property": "point defect", "of": {"defect": "F vacancy"}, "method": {"name": "HSE06 supercell at one k-point, with the atoms held where r²SCAN left them after a search in PBEsol, and corrected for its size", "program": "VASP 6.6.1, with our DFT code for the band gap and the permittivities, and pydefect 0.10.1 for the correction", "known_error": "Seven anion vacancies' levels were 0.5 eV from measured ones on average."}, "notes": ["Charges from +1 to −1 were calculated, in a supercell of 56 atoms whose images lie 10.0 Å apart. There, at one mean-value k-point, away from Γ, VASP relaxed seven defect structures with PBEsol, and then, with r²SCAN, the best at each charge that the defect held. A relaxation stops, often at its first step in the second functional, once it is predicted to gain under 4 meV more in the first or 8 meV in the second, and that gain is counted. One that runs out of steps may have up to 50 meV left. The size correction (after Kumagai and Oba) uses a static permittivity of 8.9 to 11.7 by axis.", "The remaining notes are on the crystal's structure and ground state.", "The gap in r²SCAN is typically 20 to 30% too narrow, by our tests."], "caution": "Some of these results are doubtful; see the notes after them.", "structure": {"cell": {"a": 5.062, "c": 4.294}, "sites": [["Ba", "1a", 0, 0, 0], ["Zn", "1d", "1/3", "2/3", 0.5], ["B", "1f", "2/3", "1/3", 0.5], ["O", "3k", 0.3837, 0.074, 0.5], ["F", "1c", "1/3", "2/3", 0]], "relaxed_in": "r²SCAN", "starting_structure": "a measured one from the Crystallography Open Database"}, "values": {"host_band_gap_eV": 5.47, "stable_charges": [1, -1], "transition_levels": [{"charges": "+1/-1", "above_valence_band_eV": 4.03, "below_conduction_band_eV": 1.45}]}, "ground_state": {"method": "r²SCAN", "program": "our DFT code", "energy_above_hull_meV_per_atom": 8, "magnetic_order": "none"}, "notes_on_the_results": {"notes": ["VASP then ran HSE06 on three of the defect's structures and on the perfect cell, with the atoms held. Those are the states that were stable in r²SCAN or might become so, and the hybrid hasn't tested any other charge. The valence-band top is the perfect cell's highest level, moved by r²SCAN's step from its k-point to the true top, and the gap of 5.5 eV is HSE06's by our DFT code.", "As the Fermi level rises through the gap, the defect's charge goes from +1 to −1. (+1/−1) lies 4.03 eV above the valence-band top and 1.45 eV below the conduction-band bottom. It takes more than one electron at once (negative U), and there the charge 0 lies 0.37 eV higher.", "Counting from the valence-band top, the study from r²SCAN's energies, in the same gap, has (+1/−1) at 3.96 eV.", "At a charge of +1, its 2 nearest Zn (at first 2.15 Å away) move about 0.05 Å outwards. At a charge of −1, its 2 nearest Zn (at first 2.15 Å away) move about 0.9 Å inwards.", "HSE06 often makes so wide a gap too narrow, by a few tenths of an eV or, in the widest, by over 2 eV, so levels may lie further from one edge or both than is given, and one just inside the true gap may be missed."]}, "run_times": {"this_property": ["Our DFT code, r²SCAN single point (7 atoms, 150 k-points): 5 s on 4 vCPUs (Intel Xeon 6975P-C).", "Our DFT code, HSE06 single point with band energies (7 atoms, 80 k-points, bands at 3 k-points): 20 s on 16 vCPUs (AMD EPYC).", "Our DFT code, r²SCAN single point with band energies (7 atoms, 252 k-points, bands at 4 k-points): 7 s on 4 vCPUs (AMD EPYC).", "Our DFT code, r²SCAN DFPT Γ-point phonons, permittivity and Born charges with their ground state (7 atoms, 150 k-points, further k-points of its own for the field's response): 10 s on 16 vCPUs (AMD EPYC).", "pydefect, finite-size charge corrections, 8 runs: 2 s each on 4 vCPUs, summing to 16 s.", "Its runs, timed or not, include those on the perfect crystal, and the semilocal search for the defect's structures."]}}